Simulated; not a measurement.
{"fragment": "OSiO", "formula": "SiO2", "face": "Rh(111)", "about": "Part of a survey of atoms and small clusters of C, B, Si and P, some with N or O, which a precursor or co-reactant might leave in the thermal atomic layer deposition of Rh on itself. The slab was cut from the crystal at rev-vdW-DF2's lattice (a = 3.811 Å), and is 6.6 Å thick, with its lowest 50% of atoms held. In rev-vdW-DF2's tests of this slab with Cl, CO and an adatom, a finer k-mesh than the energies' moved an energy of adsorption by up to 0.01 eV (0.6%), a wider cell (where the site was the same) by 0.04 eV (2.1%), and more held layers by 0.06 eV (3.0%), where the percentages are of those energies' mean size. The clean slab has no moment in rev-vdW-DF2, but r²SCAN+rVV10 has a magnetic state that is 3 meV an atom lower, which isn't used.", "method": "Plane-wave PAW DFT. rev-vdW-DF2 made the structures and vibrations, from starts that learned potentials proposed, and r²SCAN+rVV10, optB88-vdW and RPBE are single points on those structures. optB88-vdW is close kin to rev-vdW-DF2, so their agreement shows little, and RPBE has no dispersion, so it binds large fragments too weakly. A star marks what is adsorbed. Each fragment is alone in its cell on a clean face, where a film that grows is crowded and rough. Energies are electronic, with no zero-point energy unless they say so. The slab is Rh64, with its lowest 32 atoms held, in a cell of 1.01 nm² by 22.5 Å, with a dipole correction. Its k-mesh is 2×2 shifted for structures and 3×3 shifted for energies, which are extrapolated from a Gaussian smearing of 0.2 eV. Each energy had a search for lower electronic states. rev-vdW-DF2's also tested for a magnet, and the other methods have spin only where it found one. Free molecules and solids were relaxed in rev-vdW-DF2 too, in cells and meshes of their own, and each method has one cutoff for them and the slab. Atoms count as bonded within 1.22 times the sum of their covalent radii plus 0.1 Å, and hollows of different stacking aren't told apart. Wavenumbers are with the slab held still, so by the reduced mass the stretch of a bond to one of its atoms is too low, by up to about half where that atom is much the lighter.", "search": "The learned potential PET-MAD relaxed 112 starts, which were made by docking it at random sites. It then tried 64 changes to the lowest. Another learned potential relaxed 144 more starts. DFT relaxed 4 of the proposed structures.", "known_errors": ["Against 9 binding energies of H, O and small molecules on Ru, Rh and Ir, derived from measurements, the mean absolute error was 0.33 eV (29% of the mean size) in rev-vdW-DF2, 0.49 (43%) in r²SCAN+rVV10, 0.33 (29%) in optB88-vdW and 0.29 (25%) in RPBE. In rev-vdW-DF2, all of them were too strong. RPBE's error is mostly that of NH₃ and two alkanes, which it binds too weakly or not at all. In rev-vdW-DF2, 7 differences between them of over 0.2 eV (0.61 on average) were 25% off, and 100% had the right sign. So rev-vdW-DF2 missed our pass mark (0.2 eV and 25%, with differences under 50% off and 85% right in sign). Trends between faces are barely tested. No measured case had a halogen, a precursor or a large ligand, or was on Mo or a compound.", "No measured case had B, Si, P, a bare cluster or a C–C scission, and the error in an energy of formation grows with each atom.", "A random 75 early fragments were searched again, about three times as hard and from another seed. In rev-vdW-DF2 that found a state over 0.1 eV lower (3% of a mean formation energy) in 6 of them, by at most 0.8 eV. The larger ones among them had had about 50 to 65 starts on PET-MAD, where later ones have 112."], "formation_energy_eV": {"reaction": "2 H2O(g) + SiH4(g) → OSiO* + 4 H2(g)", "rev-vdW-DF2": -1.3, "r²SCAN+rVV10": -1.49, "optB88-vdW": -1.39, "RPBE": -0.33, "range": "1.16 eV, 103% of their mean size (0.19 eV without RPBE)", "signs": "agree"}, "in_rev-vdW-DF2": {"bonded": "O to 1 Rh (×2); Si to 3 Rh", "bonds_to_the_slab_Å": {"O1–Rh(s)": [2.12], "Si2–Rh(s)": [2.31, 2.5, 2.5], "O3–Rh(s)": [2.12]}, "own_bonds_Å": {"O1–Si2": 1.62, "Si2–O3": 1.62}, "bader_charge_e": -0.27, "bader_charges_e": {"O1": -1.27, "Si2": 2.27, "O3": -1.27}, "work_function_eV": {"clean": 5.43, "with_it": 5.8}, "d_band_centre_of_the_bonded_atoms_when_clean_eV": -1.77, "largest_move_of_a_slab_atom_Å": 0.1, "wavenumbers_cm-1": "92 142 154 230 281 301 392 814 968", "poses_and_their_eV_above_it_on_the_structures_mesh": [["O to 1 Rh (×2); Si to 3 Rh", 0.0], ["O to 1 Rh (×2); Si to 3 Rh", 0.04], ["O to 1 Rh (×2); Si to 4 Rh", 0.12]], "structure_Å": "O1 0.00 0.00 2.16; Si2 1.32 0.87 1.85; O3 1.42 2.46 2.16; Rh(s) -0.24 0.13 0.05; Rh(s) 2.59 0.15 0.06; Rh(s) 1.18 2.61 0.05"}, "run_times": ["a search for a fragment's poses with the learned potential PET-MAD (67 atoms): 492 s on 16 vCPUs (Intel Xeon).", "relaxations with a learned potential, and not DFT (67 atoms): 16 s on one shared H100.", "rev-vdW-DF2 relaxation of a slab, 5 runs (64 to 67 atoms): 27 to 170 s each on 16 vCPUs (AMD EPYC, Intel Xeon).", "rev-vdW-DF2 single point on a slab, with a search for lower electronic states, 3 runs (64 to 67 atoms): 21 to 306 s each on 16 vCPUs (AMD EPYC).", "r²SCAN+rVV10 single point on a slab, with a search for lower electronic states, 2 runs (64 to 67 atoms): 103 to 299 s each on 16 vCPUs (AMD EPYC).", "optB88-vdW single point on a slab, with a search for lower electronic states, 2 runs (64 to 67 atoms): 43 to 45 s each on 16 vCPUs (AMD EPYC).", "RPBE single point on a slab, with a search for lower electronic states, 2 runs (64 to 67 atoms): 26 to 67 s each on 16 vCPUs (AMD EPYC, Intel Xeon).", "rev-vdW-DF2 force constants of an adsorbate by finite differences in the DFT code (67 atoms): 304 s on 16 vCPUs (Intel Xeon)."]}